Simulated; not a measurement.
{"formula": "Ag2RhF6", "space_group": "P2_1/c", "property": "magnetic moments under pressure", "method": {"name": "r²SCAN, from cells of slightly less and more volume with the shape and atoms relaxed, at 0 K", "program": "dft", "known_error": "In our tests of r²SCAN on three strongly magnetic metals, the net moment's fall with pressure was within 12% of the measured one in two of them, but three times too small in YFe₂, and in 29 crystals whose d ln m/d ln V was 1 or more, another meta-GGA found no magnetic order in half, and typically differed by a factor of two in the rest."}, "notes": ["The remaining notes are on the crystal's structure and ground state.", "Without a U, r²SCAN can turn an insulating oxide or halide with moments into a metal.", "r²SCAN can give a metal moments that are too large, or that the real one lacks, and can choose the wrong order."], "caution": "The crystal's structure or ground state is in some doubt; see the notes after the results.", "structure": {"cell": {"a": 5.913, "b": 5.642, "c": 9.952, "beta": 121.71}, "sites": [["Ag", "4e", 0.3147, 0.0557, 0.7894], ["Rh", "2a", 0, 0, 0], ["F", "4e", 0.0285, 0.1275, 0.1892], ["F", "4e", 0.2984, 0.1899, 0.034], ["F", "4e", 0.2675, 0.7405, 0.6241]], "relaxed_in": "r²SCAN", "starting_structure": "a calculated one from the Alexandria database"}, "values": {"log_moment_slope_with_log_volume": null, "hydrostatic_bulk_modulus_GPa": null}, "ground_state": {"method": "r²SCAN", "program": "dft", "energy_above_hull_meV_per_atom": 13, "magnetic_order": "ferromagnetic"}, "notes_on_the_results": {"notes": ["Under pressure the structure rearranges, with atoms moving by up to 0.13 Å, so the numbers that follow may be far off, and don't count as results. With 2% less and more volume (steps of 0.02 in ln V), and the shape and atoms relaxed, in the same magnetic order, the pressure changes by +0.26 and −0.18 GPa, which is a bulk modulus of 11.1 GPa. Each 1% of volume changes a by 0.24%, b by −0.20% and c by 1.11%, and the angles too. The integral of the spin density's size, which is 0.12 μB per atom, changes by −0.15% when squeezed and by +0.11% when stretched, so d ln m/d ln V is 0.06. The net moment doesn't change.", "The remaining notes are on the crystal's structure and ground state.", "The crystal's relaxation moved far from the starting structure.", "Started from a learned potential's guess instead, DFT relaxes the crystal into another form, with space group P2_1/c and 14.93 Å³ per atom, which is 5 meV per atom lower.", "The crystal lies 13 meV per atom above another structure of this formula, one from OQMD in space group P4_2/mnm.", "The ground state leaves out spin–orbit coupling, which is strong on Rh, and can change or remove the moments, and with them the order and any gap."]}, "run_times": {"this_property": ["r²SCAN relaxation in a fixed cell, 9 runs (18 atoms, 350 k-points, spin-polarised): from 1.7 min (4 steps) to 3.5 min (5 steps) on 16 vCPUs (Intel Xeon), summing to 22 min."]}}